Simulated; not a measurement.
{"step": "Mo(NH2)Br2* → MoBr2* + NH2*", "face": "β-Mo₂N(001)", "about": "Part of a network of reactions for the thermal atomic layer deposition of Mo2N on itself. The slab was cut from the crystal at rev-vdW-DF2's lattice (a = 4.244, c = 7.987 Å), and is 10.3 Å thick, with its lowest 67% of atoms held and Mo and N outermost. In rev-vdW-DF2 it had the lowest surface energy of 12 endings with the film's own formula, of 8 low-index faces that aren't polar, each in its smallest cell. In rev-vdW-DF2's tests of this slab with Cl, CO and an adatom, a finer k-mesh than the energies' moved an energy of adsorption by up to 0.03 eV (1.3%), a wider cell (where the site was the same) by 0.01 eV (0.4%), and more held layers by 0.01 eV (0.6%), where the percentages are of those energies' mean size. In rev-vdW-DF2 3.5% of the bulk crystal's phonon modes are imaginary, down to 125i cm⁻¹, so it may distort, though this slab didn't. By that functional's static energies this ending would take up more N wherever the film is stable, so a lone fragment here binds to a face that would probably be partly covered. Vibrations are taken on a rigid slab, so by the reduced mass the stretch of a bond to one of its N, other than H's, can be a quarter or more too low. The film is taken to be this form of the crystal, though it may grow in another, or be amorphous.", "method": "Plane-wave PAW DFT in our DFT code. rev-vdW-DF2 made the structures and vibrations, from starts that learned potentials proposed, and r²SCAN+rVV10, optB88-vdW and RPBE are single points on those structures. optB88-vdW is close kin to rev-vdW-DF2, so their agreement shows little, and RPBE has no dispersion, so it binds large fragments too weakly. A star marks what is adsorbed. Each fragment is alone in its cell on a clean face, where a film that grows is crowded and rough. Energies are electronic, with no zero-point energy unless they say so. The slab is Mo72N36, with its lowest 72 atoms held, in a cell of 1.08 nm² by 25 Å, with a dipole correction. Its k-mesh is 2×2 shifted for structures and 3×3 shifted for energies, which are extrapolated from a Gaussian smearing of 0.2 eV. Each energy had a search for lower electronic states. rev-vdW-DF2's also tested for a magnet, and the other methods have spin only where it found one. Wavenumbers are with the slab held still, so by the reduced mass the stretch of a bond to one of its atoms is too low, by up to about half where that atom is much the lighter. Reactants and products are each at their lowest found, and apart, from runs that aren't among those timed here. Atoms count as bonded within 1.22 times the sum of their covalent radii plus 0.1 Å, and hollows of different stacking aren't told apart.", "search": "The learned potential PET-MAD began 18 scans and 40 guesses with the bonds half made, and refined the lowest, which it also tried at 24 other places. Another learned potential climbed from 32 copies of the lowest tops. DFT tried 3 of the lowest paths, and a lower one may exist. Moves between sites and conformers are taken to be faster than the step. One calculator jumped between all these structures, which is the likely cause of any warning on its trajectory's energy.", "known_errors": ["Against 15 barriers of small molecules on Ru, Rh, Ir and NiAl, derived from measurements (three are those of functionals that match molecular beams, one of them RPBE), the mean absolute error was 0.41 eV (46% of the mean size) in rev-vdW-DF2, 0.50 (55%) in r²SCAN+rVV10, 0.35 (39%) in optB88-vdW and 0.16 (18%) in RPBE. On average rev-vdW-DF2 put the 7 from the gas 0.56 eV (77%) too low, the 5 splittings on the surface 0.29 eV (31%) too low and the 3 recombinations 0.28 eV (22%) too high. In rev-vdW-DF2, 29 differences between them of over 0.2 eV (0.87 on average) were 58% off, and 86% had the right sign. So rev-vdW-DF2 missed our pass mark (0.2 eV and 25%, with differences under 50% off and 85% right in sign). RPBE met it. Trends between faces are barely tested. No measured case had a halogen, a precursor or a large ligand, or was on Mo or a silicide.", "In all 26 whole reactions that were checked against tabulated enthalpies (of metal halides, carbonyls and RuO₄), all four methods put the way from the gaseous precursor to the film too far uphill, by a mean 1.6 to 1.9 eV a molecule (47% to 57% of the mean size). Their spread doesn't show this error, and how it's shared among the steps is unknown.", "A random 162 steps were searched again on PET-MAD alone, about three times as hard and from another seed. In rev-vdW-DF2 its top was over 0.1 eV lower (about 14% of a typical barrier) in 24, and that much higher in 11. Only 10 of the lower ones were converged saddles that lead to the products, and those were at most 0.5 eV lower.", "As a test of the program alone, VASP made r²SCAN+rVV10 single points on the same structures for 1099 steps of smaller fragments without spin. Its barriers differed from our DFT code's by a mean 0.004 eV (0.6% of their mean size), and by at most 0.03."], "outcome": "The top is a saddle that was converged on DFT's forces, with a negative curvature along its mode. DFT relaxations from its two sides gave the structures before and after it. Those could stop at 0.05 eV/Å, so either may be a shelf and no true minimum.", "top_above_the_reactants_eV": {"rev-vdW-DF2": 0.58, "r²SCAN+rVV10": 0.64, "optB88-vdW": 0.57, "RPBE": 0.38, "range": "0.26 eV, 48% of their mean size (0.07 eV without RPBE)"}, "reaction_energy_eV": {"rev-vdW-DF2": 0.03, "r²SCAN+rVV10": 0.11, "optB88-vdW": 0.03, "RPBE": -0.14, "range": "0.25 eV, of values near zero (0.08 eV without RPBE)", "signs": "differ, but only by RPBE's"}, "rates": {"about": "By transition-state theory, at kT/h over the highest in free energy of the top and the two sides, with no tunnelling, diffusion or count of equivalent paths. Where two fragments meet, a constant is per site, and is to be multiplied by both coverages. The adsorbate's atoms vibrate harmonically on a rigid slab, with imaginary modes and those under 50 cm⁻¹ raised to that, which understates the entropy of what is loosely bound.", "°C": [200, 300, 400], "forward": {"rev-vdW-DF2_zero_point_change_to_the_top_eV": -0.05, "rev-vdW-DF2_prefactor_over_the_top_at_300_°C_per_s": "6.8e+12", "log10_rate_constant_per_s": {"rev-vdW-DF2": [7.1, 8.2, 8.9], "r²SCAN+rVV10": [6.4, 7.6, 8.4], "optB88-vdW": [7.2, 8.2, 9.0], "RPBE": [9.2, 9.9, 10.4], "range": [2.8, 2.3, 2.0], "range_without_RPBE": [0.8, 0.6, 0.6]}}, "backward": {"rev-vdW-DF2_zero_point_change_to_the_top_eV": -0.04, "rev-vdW-DF2_prefactor_over_the_top_at_300_°C_per_s": "8.5e+12", "log10_rate_constant_per_s": {"rev-vdW-DF2": [7.4, 8.4, 9.1], "r²SCAN+rVV10": [7.6, 8.6, 9.3], "optB88-vdW": [7.5, 8.5, 9.2], "RPBE": [7.8, 8.7, 9.4], "range": [0.4, 0.3, 0.3], "range_without_RPBE": [0.2, 0.2, 0.2]}}}, "in_rev-vdW-DF2": {"apart": {"Mo(NH2)Br2*": "Mo to 3 Mo and 1 N; Br to 2 Mo; Br to 1 Mo; N to 1 Mo", "MoBr2*": "Mo to 4 Mo; Br to 1 Mo (×2)", "NH2*": "N to 2 Mo"}, "along_the_path": {"before": {"eV_against_the_top_on_the_structures_mesh": -0.38, "parting_Mo1–N4_Å": 2.22, "bonded": "Mo to 4 Mo; Br to 1 Mo (×2); N to 1 Mo"}, "top": {"eV_against_the_top_on_the_structures_mesh": 0.0, "parting_Mo1–N4_Å": 3.21, "bonded": "Mo to 4 Mo; Br to 1 Mo (×2); N to 1 Mo"}, "after": {"eV_against_the_top_on_the_structures_mesh": -0.5, "parting_Mo1–N4_Å": 3.91, "bonded": "Mo to 4 Mo; Br to 1 Mo (×2); N to 2 Mo"}}, "at_the_top": {"bonds_to_the_slab_Å": {"Mo1–Mo(s)": [2.28, 2.8, 2.84, 3.06], "Br2–Mo(s)": [2.67], "Br3–Mo(s)": [2.66], "N4–Mo(s)": [2.03]}, "own_bonds_Å": {"Mo1–Br2": 2.55, "Mo1–Br3": 2.55, "N4–H5": 1.02, "N4–H6": 1.02}, "bader_charge_e": -0.95, "bader_charges_e": {"Mo1": 0.53, "Br2": -0.53, "Br3": -0.52, "N4": -1.14, "H5": 0.35, "H6": 0.36}, "work_function_eV": {"clean": 4.15, "with_it": 4.11}, "d_band_centre_of_the_bonded_atoms_when_clean_eV": -0.3, "largest_move_of_a_slab_atom_Å": 0.32, "wavenumbers_cm-1": "133i 52 62 74 105 118 128 165 191 198 254 441 476 512 658 1485 3362 3464", "structure_Å": "Mo1 0.00 0.00 1.58; Br2 1.51 -1.89 2.39; Br3 -1.85 1.54 2.40; N4 -2.02 -2.49 1.71; H5 -2.78 -2.19 2.33; H6 -1.27 -2.91 2.26; Mo(s) -1.75 -1.80 -0.18; Mo(s) 1.11 1.10 -0.08; Mo(s) -1.83 1.11 -0.23; Mo(s) 1.21 -1.80 -0.25"}}, "run_times": ["a search for a fragment's poses with the learned potential PET-MAD (114 atoms): 527 s on 16 vCPUs (AMD EPYC).", "a search for a step's saddles with the learned potential PET-MAD (114 atoms): 1,683 s on 16 vCPUs (AMD EPYC).", "rev-vdW-DF2 search for a saddle and its ends in our DFT code, with the learned potential PET-MAD choosing the steps (114 atoms): 1,849 s on 16 vCPUs (Intel Xeon).", "rev-vdW-DF2 relaxation of a slab in our DFT code (108 atoms): 56 s on 16 vCPUs (AMD EPYC).", "rev-vdW-DF2 single point on a slab in our DFT code, with a search for lower electronic states, 3 runs (108 to 114 atoms): 35 to 553 s each on 16 vCPUs (AMD EPYC, Intel Xeon).", "r²SCAN+rVV10 single point on a slab in our DFT code, with a search for lower electronic states, 2 runs (108 to 114 atoms): 293 to 332 s each on 16 vCPUs (AMD EPYC, Intel Xeon).", "optB88-vdW single point on a slab in our DFT code, with a search for lower electronic states, 2 runs (108 to 114 atoms): 94 to 247 s each on 16 vCPUs (Intel Xeon).", "RPBE single point on a slab in our DFT code, with a search for lower electronic states, 2 runs (108 to 114 atoms): 174 to 180 s each on 16 vCPUs (Intel Xeon).", "searches for saddles and their ends with a learned potential, and not DFT (114 atoms): 19 s on one shared H100.", "rev-vdW-DF2 force constants of an adsorbate by finite differences in our DFT code (114 atoms): 2,130 s on 16 vCPUs (Intel Xeon)."]}